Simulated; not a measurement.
{"formula": "Sm3TaO7", "space_group": "Cmcm", "property": "band gap", "method": {"name": "HSE06, without phonons or spin–orbit coupling, but for the values that name the coupling", "program": "our DFT code"}, "notes": ["Real 4f levels can lie within the gap, and absorb light below it.", "Coordinates of k are in the reciprocal axes of the conventional cell.", "The remaining notes are on the crystal's structure and ground state.", "A measured crystal that otherwise matches it is reported with a distortion to a lower symmetry, which the calculated one lacks.", "Sm is calculated as trivalent, with its 4f electrons held in the core, so their moment and levels are left out. Its PAW file is pslibrary's, regenerated with an added f projector that was set by agreement with VASP.", "Sm's empty 4f level may really lie below the conduction band, and narrow the gap.", "The ground state's values with spin–orbit coupling are our DFT code's without it, plus the changes that VASP finds in r²SCAN, since our DFT code can't add it with our PAW files that hold 4f electrons in the core."], "caution": "The crystal's structure or ground state is in some doubt; see the notes after the results.", "structure": {"cell": {"a": 7.55, "b": 10.714, "c": 7.607}, "sites": [["Sm", "4a", 0, 0, 0], ["Sm", "8g", 0.2325, 0.2681, 0.25], ["Ta", "4b", 0, 0.5, 0], ["O", "4c", 0, 0.1355, 0.25], ["O", "4c", 0, 0.4393, 0.25], ["O", "4c", 0, 0.8705, 0.25], ["O", "16h", 0.1932, 0.3771, 0.5305]], "relaxed_in": "r²SCAN", "starting_structure": "a calculated one from the Materials Project"}, "values": {"band_gap_eV": 5.11, "gap_type": "indirect", "valence_top_at": "zone-boundary point k = (0, 1, 0)", "conduction_bottom_at": "Γ", "least_direct_gap_eV": 5.37, "least_direct_gap_at": "Γ", "band_gap_with_spin_orbit_eV": 4.96, "least_direct_gap_with_spin_orbit_eV": 5.21}, "ground_state": {"method": "r²SCAN", "program": "our DFT code", "energy_above_hull_meV_per_atom": 0, "band_gap_eV": 4.03, "band_gap_with_spin_orbit_eV": 3.88, "magnetic_order_without_4f_moments": "none"}, "notes_on_the_results": {"notes": ["The gap with spin–orbit coupling is HSE06's, less the 0.15 eV that the coupling takes from the gap in VASP's r²SCAN on this structure. That is only an estimate, and may be too wide, since VASP's band edges weren't searched for. The least direct gap with it is estimated in the same way. The coupling can't be added in our DFT code, since our PAW files with 4f electrons in the core are only scalar-relativistic.", "The remaining notes are on the crystal's structure and ground state.", "The ground state's band edges weren't searched for again with spin–orbit coupling, so its gap with that may be too wide."], "on_the_method": {"known_error": "In our tests on 35 oxides of early transition metals to which it gave over 4 eV, HSE06's gap was always wider than the measured one, mostly an edge of absorption, by 1.0 eV on average."}}, "run_times": {"this_property": ["Our DFT code, HSE06 single point with band energies (22 atoms, 3×3×3 k-mesh, bands at 6 k-points): 3.1 min on 16 vCPUs (AMD EPYC)."]}}